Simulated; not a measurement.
{"material": "ZnO with Mg on 16.7% of the cation sites, as a (0001) film at -2% biaxial strain", "series": ["ZnO with 8 Mg on cation sites, in a cell of 48 formula units, as a film: the strain changes", "ZnO with n Mg on cation sites, in a cell of 48 formula units, as a film at -2% strain: the number n changes"], "method": "Plane-wave PAW DFT in our DFT code, with static nuclei, in a neutral periodic cell of 48 formula units, Zn40Mg8O48. Structures were searched with the learned potential PET-MAD, which also proposed the steps, and relaxed on r²SCAN+rVV10's forces at the k-point (¼, ¼, ¼). Values in r²SCAN, PBEsol and LDA are each relaxed again in that functional, on its own lattice, and HSE06's are single points on the r²SCAN+rVV10 structures. Energies, gaps and charges are taken on four k-points that include Γ, after a search for lower electronic states, which also tries spin in the main method, and in the others if the gap is narrow. A gap is between the last filled and the first empty level there, a defect's included. The smooth cutoff is centred at 570 eV, or 510 eV in HSE06. The film is a bulk cell with no surfaces, whose plane is held at this strain from the same composition's stress-free wurtzite phase (positive is tensile). Its height is free. The cations are in one fixed quasi-random arrangement. Coordinations are Hoppe's effective ones, with their weighted bond lengths. The dopants' and vacancies' sites aren't searched again in the reversed state, so it can differ in energy. Uniform reversal is a climbing elastic band on which the columns of atoms along c are held in step. The atoms are otherwise free. A barrier is its top over the starting state. That top wasn't tested for a second unstable direction, so a lower way may lie beside it. The polarisation is half the charge that a reversal moves along c, by Berry phases. Those phases, and the images' and the reversed state's energies, are at (¼, ¼, ¼). The steepest slope is the field along c at which the band's own path would run downhill throughout. Nothing is relaxed in a field, so it only estimates the intrinsic coercive field. Real films switch by nuclei and moving walls, at lower fields. The free path holds no atoms, and its barrier depends on the cell's size. It was searched with PET-MAD, on which its way between the saddles rests. The other methods have only the saddle that is highest in the main one.", "known_errors": ["The checks against measurements give mean differences, for r²SCAN+rVV10 unless another method is named. Our marks were set beforehand. A value's is in brackets, and changes between compositions or stresses have to be within 50% of their size, with 80% going the right way.", "The polarisation, against the remanent one of AlScN, AlBN, AlYN, AlGdN, GaScN and ZnMgO films: 7% off on 15 values (mark 10%); the changes are 37% off; 6 of 6 go the right way. This met our marks.", "The steepest slope of a uniform reversal's energy against its polarisation, in stress-free cells, against alloy films' coercive fields: 4.0 times as large on 9 values (mark 50%). This missed our marks. In clamped AlScN it's 6 times. Films switch by nuclei and moving walls.", "That slope's relative changes, against those of coercive fields: the changes are 39% off; 12 of 14 go the right way. This met our marks.", "Barriers have no measured values. Other dopants weren't checked, nor the effects of vacancies.", "VASP's r²SCAN+rVV10 differs by 1% on 6 barriers (of 228 meV per formula unit on average).", "In undoped crystals, on 24 barriers (of 409 meV per formula unit on average), the differences from the RPA are 3% for r²SCAN+rVV10, 4% for r²SCAN, 8% for PBEsol, 4% for LDA and 2% for HSE06.", "The free path is searched twice, the second time harder, and the lower sound one is kept. ", "Our DFT code warns that the Berry phases' mesh is coarse, but 2×2×4 k-points changed 7 polarisations by 0.2% at most.", "Another quasi-random arrangement of the dopants changed 12 uniform barriers by 4% on average, and 19 meV per formula unit at most."], "starting_state": {"r²SCAN+rVV10": {"a_A": 3.167, "c_A": 5.286, "c_over_a": 1.669, "mean_u": 0.3707, "least_and_most_buckling_of_a_column_A": [0.68, 0.69], "volume_per_cation_site_A3": 22.96, "by_element": {"Zn": {"coordination": 4.0, "bond_A": 1.956, "bader_charge_e": 1.28}, "Mg": {"coordination": 4.0, "bond_A": 1.944, "bader_charge_e": 1.73}, "O": {"coordination": 4.0, "bond_A": 1.954, "bader_charge_e": -1.36}}, "mean_stress_in_the_plane_GPa": -4.5}, "gap_eV": {"r²SCAN+rVV10": 1.6, "HSE06": 2.94}}, "uniform_reversal": {"by the layered hexagonal structure": {"motion": "Each buckled layer flattens, and buckles the other way.", "barrier_meV_per_formula_unit": {"r²SCAN+rVV10": 343.1, "r²SCAN": 334.0, "PBEsol": 318.1, "LDA": 346.2, "HSE06": 363.0}, "polarisation_uC_per_cm2": {"r²SCAN+rVV10": 93.1, "r²SCAN": 92.3, "PBEsol": 92.9, "LDA": 95.8}, "steepest_slope_as_a_field_there_and_back_MV_per_cm": {"r²SCAN+rVV10": [38.7, 38.3], "r²SCAN": [39.0, 38.8], "PBEsol": [38.3, 37.9], "LDA": [42.4, 42.4]}, "reversed_state's_energy_meV_per_formula_unit": {"r²SCAN+rVV10": -0.1, "r²SCAN": -0.1, "PBEsol": -0.1, "LDA": -0.1}, "r²SCAN+rVV10": {"anions'_mean_travel_against_the_cations_A": 1.367, "effective_charge_of_an_anion_over_that_travel_e": -1.95, "images": {"charge_switched_uC_per_cm2": [0.0, 1.4, 6.9, 22.4, 44.7, 68.1, 93.0, 118.0, 141.8, 164.0, 179.3, 184.7, 186.2], "energy_meV_per_formula_unit": [0.0, 6.2, 29.7, 98.5, 218.2, 311.8, 343.5, 311.5, 216.1, 97.2, 30.1, 6.4, -0.1], "largest_force_left_eV_per_A": 0.05}}, "top": {"r²SCAN+rVV10": {"a_A": 3.167, "c_A": 5.126, "c_over_a": 1.618, "mean_u": 0.4997, "least_and_most_buckling_of_a_column_A": [0.0, 0.0], "volume_per_cation_site_A3": 22.26, "by_element": {"Zn": {"coordination": 3.2, "bond_A": 1.861, "bader_charge_e": 1.28}, "Mg": {"coordination": 4.2, "bond_A": 1.926, "bader_charge_e": 1.74}, "O": {"coordination": 3.3, "bond_A": 1.869, "bader_charge_e": -1.35}}, "mean_stress_in_the_plane_GPa": -22.0}, "gap_eV": {"r²SCAN+rVV10": 1.68, "HSE06": 3.05}}}}, "lowest_free_path_found": {"search": "PET-MAD relaxed 10 paths, towards 1 reversed state. The one that was kept, by its r²SCAN+rVV10 top, began as the route by the layered hexagonal structure, taken by single columns. It has 22 high summits in PET-MAD, of which r²SCAN+rVV10 refined 1.", "barrier_meV_per_formula_unit": {"r²SCAN+rVV10": 71.9, "r²SCAN": 65.2, "PBEsol": 63.4, "LDA": 72.0, "HSE06": 58.8}, "r²SCAN+rVV10": {"barrier_eV_per_cell": 3.45, "barrier_over_the_lowest_uniform_one": 0.21, "columns_at_the_top": {"under a fifth of the way": 15, "on their way": 1, "over four fifths of the way": 8}}, "top": {"r²SCAN+rVV10": {"a_A": 3.167, "c_A": 5.414, "c_over_a": 1.709, "mean_u": 0.4587, "least_and_most_buckling_of_a_column_A": [-0.74, 0.75], "volume_per_cation_site_A3": 23.51, "by_element": {"Zn": {"coordination": 3.9, "bond_A": 1.949, "bader_charge_e": 1.28}, "Mg": {"coordination": 4.0, "bond_A": 1.934, "bader_charge_e": 1.73}, "O": {"coordination": 3.9, "bond_A": 1.947, "bader_charge_e": -1.36}}, "mean_stress_in_the_plane_GPa": -5.5}, "gap_eV": {"r²SCAN+rVV10": 1.58, "HSE06": 2.93}}}, "changes": {"from": "ZnO with Mg on 16.7% of the cation sites, as a (0001) film at 0% biaxial strain", "the barrier to uniform reversal by the layered hexagonal structure, in meV per formula unit": {"r²SCAN+rVV10": 117.5, "r²SCAN": 108.4, "PBEsol": 96.7, "LDA": 107.1, "HSE06": 102.4, "methods_agree_on_the_sign": "yes"}, "the barrier on the lowest free path found, in meV per formula unit": {"r²SCAN+rVV10": 7.8, "r²SCAN": 6.5, "PBEsol": 6.3, "LDA": 7.6, "HSE06": 4.3, "methods_agree_on_the_sign": "yes"}, "the polarisation that reverses by the layered hexagonal structure, in μC/cm²": {"r²SCAN+rVV10": 9.0, "r²SCAN": 8.7, "PBEsol": 8.7, "LDA": 9.2, "methods_agree_on_the_sign": "yes"}}, "r²SCAN+rVV10_structure_at_the_top_by_the_layered_hexagonal_structure": {"cell_A": [[9.501, 0.0, 0.0], [0.0, 10.971, 0.0], [0.0, 0.0, 10.251]], "fractional_positions": {"Zn": "0.0020 0.0003 0.9579; 0.1604 0.2467 0.9576; 0.0005 0.1652 0.2092; 0.1786 0.4177 0.2276; 0.0005 0.9968 0.4686; 0.1628 0.2498 0.4677; 0.9904 0.1720 0.6997; 0.1775 0.4196 0.7275; 0.0079 0.4992 0.9764; 0.1684 0.7477 0.9876; 0.9947 0.6678 0.2207; 0.1674 0.9133 0.2232; 0.0029 0.4967 0.4741; 0.1524 0.7524 0.4749; 0.9985 0.6704 0.7428; 0.1690 0.9175 0.7196; 0.3327 0.9920 0.9606; 0.4894 0.2515 0.9583; 0.3290 0.1627 0.2073; 0.5034 0.4127 0.2276; 0.4967 0.2530 0.4662; 0.3258 0.1628 0.7127; 0.3406 0.5002 0.9839; 0.5011 0.7513 0.9708; 0.5013 0.9132 0.2095; 0.5050 0.7519 0.4721; 0.5046 0.9225 0.6989; 0.8287 0.2569 0.9577; 0.6631 0.1643 0.1830; 0.6716 0.0034 0.4521; 0.8290 0.2472 0.4365; 0.6619 0.1752 0.7109; 0.8419 0.4196 0.7142; 0.6675 0.5020 0.9888; 0.8291 0.7522 0.9735; 0.8283 0.9177 0.2094; 0.6758 0.4911 0.4683; 0.8267 0.7463 0.4796; 0.6631 0.6654 0.7282; 0.8327 0.9181 0.7155", "Mg": "0.3360 0.0013 0.4555; 0.5057 0.4192 0.7310; 0.3290 0.6641 0.2686; 0.3430 0.4948 0.4933; 0.3290 0.6740 0.6953; 0.6649 0.0013 0.9450; 0.8407 0.4151 0.2109; 0.6642 0.6665 0.2310", "O": "0.9958 0.9990 0.2241; 0.1631 0.2532 0.1918; 0.9970 0.1657 0.4756; 0.1680 0.4148 0.4926; 0.0041 0.0019 0.7022; 0.1624 0.2500 0.7332; 0.9889 0.1666 0.9330; 0.1777 0.4156 0.9623; 0.0134 0.5018 0.2019; 0.1684 0.7420 0.2073; 0.9962 0.6612 0.5032; 0.1666 0.9137 0.4397; 0.0052 0.4992 0.7483; 0.1703 0.7546 0.7549; 0.9956 0.6689 0.9600; 0.1650 0.9192 0.0028; 0.3396 0.9979 0.2490; 0.4940 0.2522 0.1832; 0.3312 0.1729 0.4411; 0.5171 0.4112 0.5225; 0.3286 0.0003 0.6668; 0.4901 0.2470 0.7411; 0.3264 0.1574 0.9786; 0.5027 0.4216 0.9358; 0.3434 0.4929 0.2833; 0.4936 0.7510 0.2457; 0.3260 0.6701 0.4777; 0.5083 0.9205 0.4844; 0.3397 0.5067 0.6937; 0.5026 0.7508 0.6970; 0.3384 0.6648 0.9860; 0.4952 0.9125 0.9238; 0.6628 0.9922 0.1557; 0.8308 0.2434 0.2261; 0.6560 0.1663 0.4247; 0.8421 0.4187 0.4186; 0.6686 0.0101 0.7412; 0.8229 0.2589 0.6678; 0.6643 0.1716 0.9689; 0.8382 0.4171 0.0063; 0.6657 0.4967 0.2050; 0.8342 0.7545 0.2505; 0.6640 0.6562 0.4398; 0.8298 0.9164 0.4876; 0.6794 0.5018 0.7519; 0.8287 0.7483 0.7022; 0.6657 0.6732 0.0191; 0.8366 0.9150 0.9370"}}, "run_times": ["one route's r²SCAN+rVV10 relaxations and elastic bands in our DFT code, with starts and steps from PET-MAD (96 atoms): 5,905 s on 8 vCPUs (Intel Xeon).", "a search for paths with PET-MAD, and its r²SCAN+rVV10 saddles in our DFT code, 2 runs (96 atoms): 2,763 to 6,929 s each on 8 vCPUs (AMD EPYC, Intel Xeon).", "r²SCAN+rVV10 single points in our DFT code, with a search for lower electronic states and Bader charges (96 atoms): 597 s on 8 vCPUs (Intel Xeon).", "the phases, bands and saddle relaxed again in r²SCAN, in our DFT code, with steps from PET-MAD (96 atoms): 512 s on 8 vCPUs (AMD EPYC).", "r²SCAN single points in our DFT code, with a search for lower electronic states (96 atoms): 281 s on 8 vCPUs (Intel Xeon).", "the phases, bands and saddle relaxed again in PBEsol, in our DFT code, with steps from PET-MAD (96 atoms): 709 s on 8 vCPUs (Intel Xeon).", "PBEsol single points in our DFT code, with a search for lower electronic states (96 atoms): 202 s on 8 vCPUs (Intel Xeon).", "the phases, bands and saddle relaxed again in LDA, in our DFT code, with steps from PET-MAD (96 atoms): 622 s on 8 vCPUs (Intel Xeon).", "LDA single points in our DFT code, with a search for lower electronic states (96 atoms): 100 s on 8 vCPUs (Intel Xeon).", "HSE06 single points in our DFT code, with a search for lower electronic states (96 atoms): 1,580 s on 16 vCPUs (Intel Xeon).", "r²SCAN+rVV10 single points in our DFT code, with a search for lower electronic states and Berry phases (96 atoms): 249 s on 8 vCPUs (Intel Xeon).", "r²SCAN single points in our DFT code, with a search for lower electronic states and Berry phases (96 atoms): 180 s on 8 vCPUs (AMD EPYC).", "PBEsol single points in our DFT code, with a search for lower electronic states and Berry phases (96 atoms): 178 s on 8 vCPUs (Intel Xeon).", "LDA single points in our DFT code, with a search for lower electronic states and Berry phases (96 atoms): 202 s on 8 vCPUs (Intel Xeon)."]}